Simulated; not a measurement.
{"formula": "K5AgSb2", "space_group": "R-3m", "property": "effective masses", "method": {"name": "r²SCAN+rVV10 without spin–orbit coupling or phonons, as the bare bands' conductivity masses, averaged over each edge's carriers at 300 K", "program": "The DFT code and BoltzTraP2 26.3.1", "known_error": "In our tests against HSE06 with spin–orbit coupling, r²SCAN's mean masses were 8% off for the electrons of 12 semiconductors and 13% off for the holes of nine, which were mostly too light."}, "notes": ["A carrier's mass is the harmonic mean over directions.", "The distance to the next band is the least at one k-point, among the states within 0.1 eV of the edge.", "Spin–orbit coupling on its heavy atoms can change the masses markedly.", "Spin–orbit coupling splits a degenerate valence top, and can make the holes' density-of-states mass lighter.", "Coordinates of k are in the reciprocal axes of the conventional cell.", "The remaining notes are on the crystal's structure and ground state.", "The gap in r²SCAN+rVV10 is typically 20 to 30% too narrow, by our tests.", "With spin–orbit coupling a gap in r²SCAN+rVV10 is usually too narrow, so it needn't be nearer the real one than the gap without."], "structure": {"cell": {"a": 5.915, "c": 28.812}, "sites": [["K", "3a", 0, 0, 0], ["K", "6c", 0, 0, 0.131], ["K", "6c", 0, 0, 0.2833], ["Ag", "3b", 0, 0, 0.5], ["Sb", "6c", 0, 0, 0.4077]], "relaxed_in": "r²SCAN+rVV10", "starting_structure": "a calculated one from the Open Quantum Materials Database"}, "values": {"electron_mass_mₑ": 0.22, "electron_masses_by_direction_mₑ": {"in the ab plane": 0.24, "along c": 0.19}, "electron_density_of_states_mass_mₑ": 0.22, "effective_density_of_conduction_states_at_300_K_per_cm3": 2.5e+18, "conduction_bottom_at": "Γ", "distance_to_the_next_conduction_band_eV": 1.51, "hole_mass_mₑ": 2.7, "hole_masses_by_direction_mₑ": {"in the ab plane": 3.4, "along c": 1.9}, "hole_density_of_states_mass_mₑ": 7.2, "effective_density_of_valence_states_at_300_K_per_cm3": 4.8e+20, "valence_top_at": "zone-boundary point k = (0, 0, 1.5)", "distance_to_the_next_valence_band_eV": 0.0}, "ground_state": {"method": "r²SCAN+rVV10", "program": "dft", "energy_above_hull_meV_per_atom": 0, "magnetic_order": "none"}, "notes_on_the_results": {"notes": ["Two bands meet at the valence top, to within 5 meV."]}, "run_times": {"this_property": ["r²SCAN+rVV10 single point with band energies, 2 runs (8 atoms, 32 k-points): 17 s (bands at 28 k-points) and 19 s (bands at 55 k-points) on 4 vCPUs (Intel Xeon).", "r²SCAN+rVV10 single point with band energies, 4 runs (8 atoms, 32 k-points): from 7 s (bands at 180 k-points) to 13 s (bands at 320 k-points) on 16 vCPUs, summing to 39 s.", "BoltzTraP2, band interpolation and Boltzmann transport (8 atoms, 5 bands, 478 irreducible k-points): 12 s on 4 vCPUs (AMD EPYC).", "Together these used 14 vCPU-minutes."]}}